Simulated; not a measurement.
{"formula": "HfFe4Rh", "space_group": "F-43m", "property": "magnetic ground state among collinear orders", "method": {"name": "r²SCAN", "program": "dft", "known_error": "On metals of V to Ni other than oxides and halides in our tests, it told rightly whether a magnet has a net moment or is an antiferromagnet in 82 of 96, made strong magnets' net moments 14% too large on average, and gave moments to 13 of 22 that have no magnetic order. Its competing phases and elements may have used any of our builds. Put on one zero, their energies agreed within 0.13 meV per atom in nine of ten, but about one magnetic run in fifty ended in another state."}, "notes": ["The moments are spins alone, and a site's is that within a sphere whose radius is about 0.4 of its atom's shortest bond.", "The values with spin–orbit coupling rest on a further run, with no atom moved and the spins started along c. All the others leave it out.", "Moments that are too large can reverse the polarisation's sign, as they do in iron.", "r²SCAN puts the magnetic metals Cr, Fe and Co too low in energy beside many of their compounds, so one that has been made can seem unstable, most of all where that element is among its competing phases.", "In our tests r²SCAN made most magnetic metals' net moments too large, a few by over half. A weak moment can be several times too large, and even a large one may not be real.", "The magnetic orders were compared without spin–orbit coupling, which is strong on Rh, and can change which is lowest."], "caution": "Some of these results are doubtful; see the notes after them.", "values": {"magnetic_order": "ferromagnetic", "kind_of_order_is_decided_in_this_method": true, "net_moment_μB_per_formula_unit": 10.55, "magnetisation_T": 1.51, "site_moments_μB": {"Hf": -0.4, "Fe": 2.7, "Rh": 0.92}, "spin_polarisation_at_fermi_level_percent": -62, "with_spin_orbit": {"sizes_of_spin_moments_μB": {"Hf": 0.38, "Fe": 2.72, "Rh": 0.94}, "net_spin_moment_μB_per_formula_unit": 10.73}, "without_it_on_the_same_k_points": {"sizes_of_spin_moments_μB": {"Hf": 0.38, "Fe": 2.72, "Rh": 0.95}, "net_spin_moment_μB_per_formula_unit": 10.76}, "list_of_orders": [{"order": "parallel spins", "energy_meV_per_magnetic_atom": 0}, {"order": "spins opposed in half of the Fe–Fe pairs at 2.42 Å and none at 2.44 Å", "energy_meV_per_magnetic_atom": 135}, {"order": "spins opposed in 2/3 of the Fe–Fe pairs at 2.42 Å and none at 2.44 Å", "energy_meV_per_magnetic_atom": 168}, {"order": "spins opposed in none of the Fe–Fe pairs at 2.42 Å and half at 2.44 Å", "energy_meV_per_magnetic_atom": 239}]}, "structure": {"cell": {"a": 6.873}, "sites": [["Hf", "4a", 0, 0, 0], ["Fe", "16e", 0.6246, 0.6246, 0.6246], ["Rh", "4c", 0.25, 0.25, 0.25]], "relaxed_in": "r²SCAN", "starting_structure": "a calculated one from the Alexandria database"}, "ground_state": {"method": "r²SCAN", "program": "dft", "energy_above_hull_meV_per_atom": 99}, "notes_on_the_results": {"notes": ["By their coarse meshes of k-points, the list's energies can be several meV off.", "The polarisation is averaged over about 0.1 eV, and is negative since it favours the minority spin.", "The opposed moments on Hf are too small to count in the order's name, and over 0.5 μB they would make it ferrimagnetic.", "This is the lowest state found from nine collinear starts. The list's distances and energies, per Fe, are from rougher runs with fewer k-points, on the structure relaxed from parallel spins. With the two compared states relaxed and with the full k-points, the best other state lies 133 meV per Fe higher. The list leaves out further states, from +256 up."]}}